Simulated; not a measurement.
{"formula": "ScPtP", "space_group": "P-62m", "property": "plasma frequency and Fermi velocity", "method": {"name": "r²SCAN", "program": "The DFT code and BoltzTraP2 26.3.1", "known_error": "In our tests on 28 metals, its plasma frequencies missed the measured ones by 13% in the median and were mostly too high, most of all in the magnets Fe and FeSn, at 1.7 and 2.6 times the measured."}, "notes": ["BoltzTraP2 interpolated the bands from 792 irreducible k-points. The sums over the Fermi surface are at 300 K, without spin–orbit coupling. The plasma frequency is Drude's, unscreened. All electrons are taken to have one mean free path λ, which isn't calculated. Correlations that make electrons heavier are left out."], "caution": "The crystal's structure or ground state is in some doubt; see the notes after the results.", "structure": {"cell": {"a": 6.571, "c": 3.824}, "sites": [["Sc", "3f", 0.4026, 0, 0], ["Pt", "3g", 0.7278, 0, 0.5], ["P", "1a", 0, 0, 0], ["P", "2d", "1/3", "2/3", 0.5]], "relaxed_in": "r²SCAN", "starting_structure": "a calculated one from the Open Quantum Materials Database"}, "values": {"plasma_frequency_eV": 1.57, "rms_fermi_velocity_1e5_m_per_s": 3.55, "resistivity_times_mean_free_path_1e-16_ohm_m2": 74.7, "lowest_plasma_frequency_eV": 1.35, "highest_plasma_frequency_eV": 1.93, "resistivity_times_mean_free_path_along_best_axis_1e-16_ohm_m2": 52.8, "resistivity_times_mean_free_path_along_worst_axis_1e-16_ohm_m2": 94.2}, "ground_state": {"method": "r²SCAN", "program": "dft", "energy_above_hull_meV_per_atom": 21, "magnetic_order": "none"}, "notes_on_the_results": {"notes": ["The plasma frequency is 1.35 eV in the ab plane and 1.93 along c, with a root mean square of 1.57. On their own k-mesh, these sums have 0.12 states per eV and atom at the Fermi level.", "The resistivity times λ is 94.2 × 10⁻¹⁶ Ω m² in the ab plane and 52.8 along c, with a harmonic mean of 74.7.", "The remaining notes are on the crystal's structure and ground state.", "The crystal lies 21 meV per atom above another structure of this formula, one from the Materials Project in space group Pnma.", "Spin–orbit coupling takes the ground state's density of states at the Fermi level from 0.13 to 0.16 per eV per atom."]}, "run_times": {"this_property": ["r²SCAN single point with band energies, 2 runs (9 atoms, 360 k-points): 21 s (bands at 56 k-points) and 22 s (bands at 126 k-points) on 4 vCPUs (Intel Xeon).", "r²SCAN single point with band energies, 5 runs (9 atoms, 360 k-points): from 9 s (bands at 320 k-points) to 35 s (bands at 792 k-points) on 16 vCPUs, summing to 95 s.", "BoltzTraP2, band interpolation and Boltzmann transport, 4 runs (9 atoms): from 3 s (5 bands, 56 irreducible k-points) to 8 s (6 bands, 792 irreducible k-points) on 4 vCPUs (AMD EPYC), summing to 18 s.", "Together these used 29 vCPU-minutes."]}}